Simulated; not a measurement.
{"material": "amorphous GeO₂", "defect": "interstitial F", "method": "These results are calculated by density functional theory, in the hybrid HSE06 unless a key names another functional. The film is modelled by 6 periodic cells, with no surface, which were chosen from 11 for a low energy and a wide gap. First the learned potential PET-MAD-S 1.6 quenched them from the melt at about 60 K/ps, with springs to keep hot anions from pairing. r²SCAN then aged each by keeping whichever of over 100 local disturbances lowered it, and r²SCAN+rVV10 relaxed it to zero stress. Plain r²SCAN then relaxed its atoms once more. Each site is a random hollow of a cell. The film only relaxes about the defect, and isn't melted or annealed with it, so an impurity that was there during growth may be bonded otherwise. The search can move the defect by a bond or more, and to another place at each charge. Our plane-wave PAW DFT code relaxed each charge at fixed volume and spin, first in r²SCAN (500 eV) from distorted starts and from the neighbouring charges' structures, and then in HSE06 (450 eV) from the best of those, at the k-point (¼, ¼, ¼), with Γ too for the band edges. Spin–orbit coupling and zero-point motion are left out. Charged cells have Kumagai and Oba's correction, and vertical levels that of Gake et al., both in our own code, with the film's dielectric constants from perturbation theory in r²SCAN, at Γ in one to three of its cells.", "known_error": "In our tests, mostly on vacancies, H and main-group guests in oxides and nitrides, a site's thermodynamic level in HSE06 moved by 0.05 eV in VASP at the same structures (root mean square), by 0.2 in a cell four times as large, and by 0.2 with 60% more starts, which moved a mean of six sites by 0.1. Most hardly moved, and a few by 1 eV or more. Those starts moved HSE06's vertical levels by 0.4 eV, and formation energies in both HSE06 and r²SCAN by 0.2, apart from two sites in Si₃N₄. Where we compared them, HSE06's gaps of such cells lay from about 1.5 eV under measured ones (SiO₂ and AlN) to about 1 over (Nb₂O₅), so whether a level near an edge is in a real film's gap isn't settled.", "check_against_measurements": "In HSE06, eleven vertical levels in amorphous oxides were 0.9 eV from measured absorption, photoemission and detrapping energies (root mean square), which misses our bar of 0.6, though an absorption also has the attraction that these leave out. The error in a change was 1.2 eV, against 2.1 for predicting none. HSE06's thermodynamic levels in two silicate glasses failed against redox potentials in melts: under 80% of pairs were in order, and changes were worse than predicting none. A melt compensates each charge and these cells don't, and the errors follow the defect's charge, by about 1 eV for each unit.", "definitions": "A level is the Fermi level at which two relaxed charges are equal in energy, whatever barrier lies between them. A vertical level keeps the atoms of its first charge, and has no attraction between electron and hole. Each method's edges are its own highest filled and lowest empty levels of the same cell with nothing added. They can be tail states, and they and the film's own traps can lie on the miscoordinated atoms that a fast quench leaves. U is the level at which a charge gains an electron less that at which it loses one. It is given only at sites where every carrier is on or beside the defect, so its mean needn't be the difference of the mean levels. A carrier counts as spread if under about half of it lies in a sphere of 15 atoms' volume. So small a cell can't hold a shallow, hydrogen-like state. A state with no unpaired electron is spin-restricted. Each method has its own state of each charge, which is the lowest that it found, except that one with a spread carrier has to be 0.7 eV lower to count, and one with a carrier trapped elsewhere 0.5 eV. Charges that weren't tried can be lower, as the film itself can trap further carriers. A bond is any contact within 0.45 Å of the covalent radii's sum that no third atom bridges at over 80°. Formation energies have the Fermi level at the method's own valence edge, and exchange atoms with F₂ molecules. They leave out what the glass itself gained, where undoing the defect shows a gain. An atom's spin or share is that in its Voronoi cell.", "charges_tried": ["0", "−1"], "site": "3 of 6", "place_angstrom": [9.83, 10.12, 10.19], "the_host_cells_atoms_by_number_of_bonds_in_r2scan": {"Ge": {"4": 36}, "O": {"2": 72}}, "structure_before_relaxing_made_from_the_r2scan_host": {"lattice_angstrom": [[11.871, 0.337, -0.143], [0.337, 11.503, -0.163], [-0.143, -0.163, 11.832]], "positions_angstrom": {"Ge1": [6.49, 5.72, 2.57], "Ge2": [10.63, 5.95, 10.09], "Ge3": [8.64, 4.11, 6.23], "Ge4": [8.66, 0.97, 2.35], "Ge5": [1.53, 6.76, 9.7], "Ge6": [4.38, 7.47, 6.93], "Ge7": [0.75, 2.35, 8.6], "Ge8": [7.07, 1.89, 9.2], "Ge9": [2.0, 2.02, 1.75], "Ge10": [11.28, 3.76, 1.53], "Ge11": [10.43, 9.79, 6.23], "Ge12": [10.94, 9.11, 3.03], "Ge13": [4.74, 0.14, 9.96], "Ge14": [5.95, 2.52, 6.36], "Ge15": [2.96, 2.74, 10.77], "Ge16": [10.2, 1.43, 7.1], "Ge17": [7.87, 9.61, 2.32], "Ge18": [10.35, 2.69, 4.35], "Ge19": [2.46, -0.08, 8.07], "Ge20": [8.98, 5.79, 0.71], "Ge21": [9.36, 3.16, 10.89], "Ge22": [9.09, 7.11, 7.65], "Ge23": [11.99, 11.28, 1.02], "Ge24": [6.32, 7.17, 9.45], "Ge25": [1.17, 9.81, 10.39], "Ge26": [5.7, 9.36, 11.66], "Ge27": [5.48, 4.32, 10.56], "Ge28": [6.53, 2.87, 1.51], "Ge29": [1.08, 4.96, 7.02], "Ge30": [4.41, 2.28, 3.77], "Ge31": [5.75, 7.99, 4.33], "Ge32": [1.73, 9.08, 6.42], "Ge33": [0.99, 6.77, 4.46], "Ge34": [3.48, 6.62, 2.73], "Ge35": [3.84, 4.47, 5.81], "Ge36": [3.2, 8.12, 0.17], "O37": [11.49, 7.48, 3.33], "O38": [11.06, 1.67, 5.58], "O39": [2.1, 1.61, 7.77], "O40": [6.76, 9.13, 3.55], "O41": [5.52, 8.43, 6.01], "O42": [2.46, 7.19, 1.43], "O43": [9.08, 2.77, 7.31], "O44": [4.82, 8.44, 0.72], "O45": [2.28, 10.72, 6.39], "O46": [10.09, 0.27, 1.73], "O47": [4.38, 3.99, 4.21], "O48": [9.88, 4.24, 5.01], "O49": [7.93, 7.46, 8.9], "O50": [0.08, 3.75, 7.76], "O51": [7.67, 6.58, 1.54], "O52": [3.05, 7.05, 10.5], "O53": [8.33, 4.36, -0.11], "O54": [6.54, 6.42, 4.16], "O55": [0.44, 5.8, 10.69], "O56": [4.79, 3.66, 7.03], "O57": [0.74, 8.33, 9.57], "O58": [7.11, 3.57, 5.57], "O59": [8.68, 1.9, 9.9], "O60": [10.59, 2.71, 0.29], "O61": [4.82, 10.84, 11.33], "O62": [4.43, 10.92, 8.32], "O63": [7.86, 1.84, 1.06], "O64": [2.23, 5.81, 3.68], "O65": [4.19, 7.98, 3.56], "O66": [1.06, 0.57, 1.58], "O67": [0.29, 6.03, 5.89], "O68": [5.19, 6.67, 8.23], "O69": [9.32, 8.48, 6.59], "O70": [6.66, 1.46, 7.54], "O71": [6.44, 0.49, 10.02], "O72": [2.78, 1.84, 3.31], "O73": [0.3, 9.51, 2.17], "O74": [10.33, 5.21, 1.71], "O75": [7.35, 9.62, 0.65], "O76": [1.84, 11.0, 9.33], "O77": [2.95, 8.32, 7.47], "O78": [11.46, 2.91, 3.05], "O79": [10.56, 6.72, 8.52], "O80": [6.13, 5.95, 10.69], "O81": [3.72, 4.3, 10.41], "O82": [9.85, 11.31, 6.92], "O83": [3.98, 1.7, 9.82], "O84": [1.92, 5.91, 8.23], "O85": [11.67, 10.81, 11.13], "O86": [1.7, 8.34, 4.85], "O87": [10.59, 10.02, 4.5], "O88": [3.21, 2.17, 0.51], "O89": [3.9, 6.21, 5.83], "O90": [6.46, 3.53, 9.34], "O91": [1.13, 3.53, 1.41], "O92": [9.57, 6.65, 11.31], "O93": [7.99, 11.25, 2.85], "O94": [11.98, 9.39, 6.93], "O95": [5.69, 3.48, 0.15], "O96": [11.3, 1.53, 8.46], "O97": [8.88, 1.99, 3.73], "O98": [5.07, 1.51, 5.2], "O99": [4.82, 5.72, 2.0], "O100": [5.89, 8.75, 10.04], "O101": [9.41, 8.8, 2.23], "O102": [2.19, 4.01, 6.08], "O103": [1.3, 2.78, 10.2], "O104": [5.44, 1.89, 2.43], "O105": [2.25, 9.48, 11.74], "O106": [10.28, 4.25, 9.87], "O107": [7.13, 4.12, 2.59], "O108": [8.41, 5.7, 6.88], "F109": [9.83, 10.12, 10.19]}}, "gap_in_hse06_ev": 5.15, "gap_in_r2scan_ev": 3.84, "levels": [{"charges": "0/−1", "above_valence_edge_in_hse06_ev": 2.01, "below_conduction_edge_in_hse06_ev": 3.14, "above_valence_edge_in_r2scan_ev": 1.09, "notes_on_hse06": ["Here the spin changes on the atoms beside the F, and hardly on the F itself."]}], "vertical_levels": [{"from_charge": "0", "to_charge": "−1", "above_valence_edge_in_hse06_ev": 4.82, "below_conduction_edge_in_hse06_ev": 0.33}], "states_in_hse06": [{"charge": "0", "unpaired_electrons": 1, "carriers": "on or beside the defect", "lowest_of_the_charges_tried_at_fermi_levels": "below 2.01 eV", "formation_energy_in_hse06_ev": -0.19, "formation_energy_in_r2scan_ev": -0.41, "bonds_of_the_added_F": "Ge at 1.72 Å", "atoms_with_most_spin": [{"atom": "O69", "spin": 0.92, "from_the_added_atom_angstrom": 2.3, "bonds": "Ge at 1.76 Å"}], "unpaired_electrons_tried_in_either_method": [1], "starts": {"HSE06": 1, "r²SCAN": 23}, "largest_force_ev_per_angstrom": 0.053, "relaxed_positions_of_atoms_that_moved_over_0.15_angstrom": {"Ge2": [10.31, 5.83, 9.85], "Ge3": [8.3, 3.79, 6.21], "Ge4": [8.72, 1.02, 2.22], "Ge5": [1.29, 6.81, 9.79], "Ge6": [4.46, 7.56, 7.13], "Ge7": [0.87, 2.35, 8.51], "Ge8": [7.13, 1.63, 9.28], "Ge10": [11.27, 4.02, 1.47], "Ge11": [10.59, 10.03, 6.11], "Ge12": [10.9, 9.04, 2.9], "Ge13": [4.78, -0.07, 9.89], "Ge14": [5.81, 2.13, 6.43], "Ge15": [2.97, 2.56, 10.77], "Ge16": [10.33, 1.59, 6.96], "Ge17": [7.89, 9.81, 2.63], "Ge18": [10.4, 3.07, 4.26], "Ge19": [2.59, -0.06, 7.94], "Ge20": [8.79, 5.78, 0.49], "Ge21": [9.3, 3.04, 10.97], "Ge22": [8.63, 6.61, 7.35], "Ge23": [11.86, 11.35, 0.91], "Ge24": [6.37, 7.17, 9.6], "Ge26": [5.78, 9.24, 11.84], "Ge27": [5.48, 4.13, 10.6], "Ge28": [6.4, 2.84, 1.65], "Ge30": [4.24, 2.24, 3.89], "Ge31": [5.95, 8.02, 4.56], "Ge32": [1.81, 9.18, 6.22], "Ge34": [3.56, 6.79, 2.92], "Ge35": [4.0, 4.43, 6.03], "Ge36": [3.1, 8.12, 0.28], "O38": [11.12, 2.01, 5.44], "O39": [2.26, 1.64, 7.7], "O40": [6.99, 9.27, 3.99], "O41": [5.69, 8.41, 6.23], "O42": [2.46, 7.46, 1.75], "O44": [4.79, 8.25, 0.66], "O45": [2.45, 10.79, 6.23], "O46": [9.83, 0.15, 1.24], "O47": [4.4, 3.92, 4.41], "O48": [9.5, 4.33, 5.08], "O49": [7.59, 7.47, 8.42], "O52": [2.69, 6.84, 10.81], "O53": [8.23, 4.21, -0.09], "O55": [0.02, 5.92, 10.57], "O56": [4.9, 3.44, 7.15], "O58": [7.04, 2.89, 5.43], "O59": [8.73, 1.72, 10.0], "O60": [10.5, 2.77, 0.48], "O61": [4.74, 10.39, 11.05], "O62": [4.56, 10.89, 8.15], "O63": [7.62, 1.75, 1.09], "O64": [2.38, 5.92, 3.89], "O65": [4.37, 8.07, 3.79], "O66": [0.7, 0.73, 1.88], "O68": [4.84, 7.38, 8.8], "O69": [8.82, 7.21, 5.71], "O70": [6.64, 1.2, 7.64], "O71": [6.48, 0.24, 10.1], "O72": [2.62, 1.96, 3.32], "O73": [0.15, 9.54, 2.0], "O74": [10.35, 5.49, 1.27], "O75": [6.89, 10.09, 1.24], "O76": [2.02, 10.96, 9.21], "O77": [2.88, 8.29, 7.24], "O78": [11.53, 3.78, 3.19], "O79": [10.15, 6.37, 8.2], "O80": [6.16, 5.73, 10.56], "O81": [3.74, 4.09, 10.35], "O82": [9.93, 11.54, 6.61], "O83": [4.01, 1.47, 9.9], "O84": [1.78, 6.02, 8.32], "O85": [11.85, 11.07, 11.0], "O86": [1.59, 8.44, 4.68], "O88": [3.06, 1.93, 0.49], "O89": [4.39, 6.1, 6.19], "O90": [6.47, 3.23, 9.5], "O91": [1.1, 3.55, 1.24], "O92": [9.08, 6.54, 10.89], "O93": [8.32, 11.41, 3.15], "O94": [12.11, 9.63, 6.83], "O95": [5.53, 3.54, 0.34], "O96": [11.46, 1.52, 8.27], "O97": [9.27, 2.28, 3.23], "O98": [4.73, 1.3, 5.31], "O99": [4.78, 5.78, 2.17], "O100": [6.78, 8.46, 10.68], "O102": [2.32, 4.15, 6.27], "O104": [5.32, 1.87, 2.59], "O106": [10.21, 4.1, 9.92], "O108": [7.73, 5.12, 7.13], "F109": [9.48, 8.99, 6.92]}}, {"charge": "−1", "unpaired_electrons": 0, "lowest_of_the_charges_tried_at_fermi_levels": "above 2.01 eV", "formation_energy_in_hse06_ev": 1.82, "formation_energy_in_r2scan_ev": 0.68, "correction_included_in_hse06_ev": 0.26, "bonds_of_the_added_F": "Ge at 1.81 Å", "unpaired_electrons_tried_in_either_method": [0], "starts": {"HSE06": 1, "r²SCAN": 21}, "largest_force_ev_per_angstrom": 0.012, "relaxed_positions_of_atoms_that_moved_over_0.15_angstrom": {"Ge4": [8.69, 1.05, 2.21], "Ge11": [10.32, 9.68, 6.52], "Ge12": [10.88, 9.13, 3.22], "Ge17": [7.88, 9.77, 2.46], "Ge18": [10.43, 2.86, 4.29], "O40": [6.67, 9.36, 3.62], "O46": [9.9, 0.21, 1.35], "O54": [6.62, 6.58, 4.11], "O58": [7.15, 3.41, 5.51], "O60": [10.52, 2.77, 0.41], "O66": [0.85, 0.65, 1.73], "O69": [9.37, 8.15, 6.19], "O73": [0.16, 9.6, 2.28], "O74": [10.38, 5.36, 1.56], "O75": [7.33, 9.76, 0.8], "O78": [11.62, 3.3, 3.13], "O79": [10.49, 6.58, 8.4], "O82": [9.75, 11.39, 6.7], "O87": [10.67, 9.96, 4.71], "O88": [3.13, 2.02, 0.45], "O92": [9.45, 6.67, 11.17], "O93": [8.1, 11.41, 2.95], "O95": [5.59, 3.61, 0.25], "O96": [11.34, 1.46, 8.31], "O97": [9.1, 2.21, 3.4], "O100": [6.02, 8.73, 10.13], "O101": [9.34, 8.85, 2.42], "O108": [8.27, 5.59, 6.97], "F109": [9.84, 9.4, 8.23]}}]}